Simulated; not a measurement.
{"step": "CCN* → CN* + C*", "face": "NiAl(110)", "about": "Part of a survey of atoms and small clusters of C, B, Si and P, some with N or O, which a precursor or co-reactant might leave in the thermal atomic layer deposition of NiAl on itself. The slab was cut from the crystal at rev-vdW-DF2's lattice (a = 2.881 Å), and is 6.2 Å thick, with its lowest 50% of atoms held and Al and Ni outermost. In rev-vdW-DF2 it had the lowest surface energy of 8 endings of 5 low-index faces that aren't polar, each in its smallest cell, at chemical potentials midway between those of the film's equilibria with its two neighbouring solids. In rev-vdW-DF2's tests of this slab with Cl, CO and an adatom, a finer k-mesh than the energies' moved an energy of adsorption by up to 0.02 eV (1.2%), a wider cell (where the site was the same) by 0.01 eV (1.1%), and more held layers by 0.04 eV (2.9%), where the percentages are of those energies' mean size.", "method": "Plane-wave PAW DFT in our DFT code. rev-vdW-DF2 made the structures and vibrations, from starts that learned potentials proposed, and r²SCAN+rVV10, optB88-vdW and RPBE are single points on those structures. optB88-vdW is close kin to rev-vdW-DF2, so their agreement shows little, and RPBE has no dispersion, so it binds large fragments too weakly. A star marks what is adsorbed. Each fragment is alone in its cell on a clean face, where a film that grows is crowded and rough. Energies are electronic, with no zero-point energy unless they say so. The slab is Al32Ni32, with its lowest 32 atoms held, in a cell of 0.94 nm² by 22.5 Å, with a dipole correction. Its k-mesh is 2×2 shifted for structures and 3×3 for energies, which are extrapolated from a Gaussian smearing of 0.2 eV. Each energy had a search for lower electronic states. rev-vdW-DF2's also tested for a magnet, and the other methods have spin only where it found one. Wavenumbers are with the slab held still, so by the reduced mass the stretch of a bond to one of its atoms is too low, by up to about half where that atom is much the lighter. Reactants and products are each at their lowest found, and apart, from runs that aren't among those timed here. Atoms count as bonded within 1.22 times the sum of their covalent radii plus 0.1 Å, and hollows of different stacking aren't told apart.", "search": "The learned potential PET-MAD began 18 scans and 40 guesses with the bonds half made, and refined the lowest, which it also tried at 24 other places. Another learned potential climbed from 32 copies of the lowest tops. DFT tried 3 of the lowest paths, and a lower one may exist. Moves between sites and conformers are taken to be faster than the step. One calculator jumped between all these structures, which is the likely cause of any warning on its trajectory's energy.", "known_errors": ["Against 15 barriers of small molecules on Ru, Rh, Ir and NiAl, derived from measurements (three are those of functionals that match molecular beams, one of them RPBE), the mean absolute error was 0.41 eV (46% of the mean size) in rev-vdW-DF2, 0.50 (55%) in r²SCAN+rVV10, 0.35 (39%) in optB88-vdW and 0.16 (18%) in RPBE. On average rev-vdW-DF2 put the 7 from the gas 0.56 eV (77%) too low, the 5 splittings on the surface 0.29 eV (31%) too low and the 3 recombinations 0.28 eV (22%) too high. In rev-vdW-DF2, 29 differences between them of over 0.2 eV (0.87 on average) were 58% off, and 86% had the right sign. So rev-vdW-DF2 missed our pass mark (0.2 eV and 25%, with differences under 50% off and 85% right in sign). RPBE met it. Trends between faces are barely tested. No measured case had a halogen, a precursor or a large ligand, or was on Mo or a silicide.", "No measured case had B, Si, P, a bare cluster or a C–C scission, and the error in an energy of formation grows with each atom.", "A random 162 steps were searched again on PET-MAD alone, about three times as hard and from another seed. In rev-vdW-DF2 its top was over 0.1 eV lower (about 14% of a typical barrier) in 24, and that much higher in 11. Only 10 of the lower ones were converged saddles that lead to the products, and those were at most 0.5 eV lower.", "As a test of the program alone, VASP made r²SCAN+rVV10 single points on the same structures for 1099 steps of smaller fragments without spin. Its barriers differed from our DFT code's by a mean 0.004 eV (0.6% of their mean size), and by at most 0.03."], "outcome": "The top is a saddle that was converged on DFT's forces, with a negative curvature along its mode. DFT relaxations from its two sides gave the structures before and after it. Those could stop at 0.05 eV/Å, so either may be a shelf and no true minimum.", "top_above_the_reactants_eV": {"rev-vdW-DF2": 1.34, "r²SCAN+rVV10": 1.28, "optB88-vdW": 1.37, "RPBE": 1.48, "range": "0.20 eV, 15% of their mean size (0.09 eV without RPBE)"}, "reaction_energy_eV": {"rev-vdW-DF2": -0.16, "r²SCAN+rVV10": -0.47, "optB88-vdW": -0.11, "RPBE": 0.35, "range": "0.82 eV, 301% of their mean size (0.36 eV without RPBE)", "signs": "differ, but only by RPBE's"}, "rates": {"about": "By transition-state theory, at kT/h over the highest in free energy of the top and the two sides, with no tunnelling, diffusion or count of equivalent paths. Where two fragments meet, a constant is per site, and is to be multiplied by both coverages. The adsorbate's atoms vibrate harmonically on a rigid slab, with imaginary modes and those under 50 cm⁻¹ raised to that, which understates the entropy of what is loosely bound.", "°C": [200, 300, 400], "forward": {"rev-vdW-DF2_zero_point_change_to_the_top_eV": -0.06, "rev-vdW-DF2_prefactor_over_the_top_at_300_°C_per_s": "7.2e+12", "log10_rate_constant_per_s": {"rev-vdW-DF2": [-0.8, 1.7, 3.4], "r²SCAN+rVV10": [-0.2, 2.1, 3.8], "optB88-vdW": [-1.2, 1.3, 3.1], "RPBE": [-2.3, 0.4, 2.3], "range": [2.1, 1.7, 1.5], "range_without_RPBE": [1.0, 0.8, 0.7]}}, "backward": {"rev-vdW-DF2_zero_point_change_to_the_top_eV": -0.03, "rev-vdW-DF2_prefactor_over_the_top_at_300_°C_per_s": "4.7e+13", "log10_rate_constant_per_s": {"rev-vdW-DF2": [-2.0, 0.8, 2.8], "r²SCAN+rVV10": [-4.8, -1.5, 0.8], "optB88-vdW": [-2.0, 0.8, 2.8], "RPBE": [1.8, 3.9, 5.4], "range": [6.6, 5.4, 4.6], "range_without_RPBE": [2.8, 2.3, 2.0]}}}, "in_rev-vdW-DF2": {"apart": {"CCN*": "C to 2 Al and 2 Ni", "C*": "C to 3 Al and 2 Ni", "CN*": "C to 1 Al and 2 Ni; N to 1 Al and 2 Ni"}, "along_the_path": {"before": {"eV_against_the_top_on_the_structures_mesh": -1.37, "parting_C1–C2_Å": 1.41, "bonded": "C to 2 Al and 2 Ni"}, "top": {"eV_against_the_top_on_the_structures_mesh": 0.0, "parting_C1–C2_Å": 1.9, "bonded": "C to 3 Al and 2 Ni; C to 1 Ni"}, "after": {"eV_against_the_top_on_the_structures_mesh": -1.13, "parting_C1–C2_Å": 3.59, "bonded": "C to 3 Al and 2 Ni; C to 1 Al and 2 Ni; N to 1 Al"}}, "at_the_top": {"bonds_to_the_slab_Å": {"C1–Ni(s)": [1.84, 1.86], "C1–Al(s)": [2.08, 2.08, 2.51], "C2–Ni(s)": [1.88]}, "own_bonds_Å": {"C1–C2": 1.9, "C2–N3": 1.18}, "bader_charge_e": -1.96, "bader_charges_e": {"C1": -1.53, "C2": 0.68, "N3": -1.1}, "work_function_eV": {"clean": 4.89, "with_it": 5.78}, "d_band_centre_of_the_bonded_atoms_when_clean_eV": -1.53, "largest_move_of_a_slab_atom_Å": 0.4, "wavenumbers_cm-1": "405i 41 118 315 330 369 445 674 2026", "structure_Å": "C1 0.00 0.00 0.50; C2 -0.78 -1.09 1.84; N3 -0.73 -1.02 3.02; Al(s) 0.00 0.00 -2.00; Al(s) -1.62 1.21 0.02; Al(s) 1.68 -1.12 0.02; Ni(s) 1.02 1.45 0.00; Ni(s) -1.03 -1.46 0.02"}}, "run_times": ["a search for a fragment's poses with the learned potential PET-MAD (67 atoms): 267 s on 16 vCPUs (Intel Xeon).", "a search for a step's saddles with the learned potential PET-MAD (67 atoms): 669 s on 16 vCPUs (Intel Xeon).", "rev-vdW-DF2 search for a saddle and its ends in our DFT code, with the learned potential PET-MAD choosing the steps, 2 runs (67 atoms): 254 to 662 s each on 16 vCPUs (AMD EPYC, Intel Xeon).", "rev-vdW-DF2 relaxation of a slab in our DFT code (64 atoms): 23 s on 16 vCPUs (AMD EPYC).", "rev-vdW-DF2 single point on a slab in our DFT code, with a search for lower electronic states, 3 runs (64 to 67 atoms): 11 to 148 s each on 16 vCPUs (AMD EPYC).", "r²SCAN+rVV10 single point on a slab in our DFT code, with a search for lower electronic states, 2 runs (64 to 67 atoms): 71 to 84 s each on 16 vCPUs (AMD EPYC).", "optB88-vdW single point on a slab in our DFT code, with a search for lower electronic states, 2 runs (64 to 67 atoms): 18 to 31 s each on 16 vCPUs (AMD EPYC).", "RPBE single point on a slab in our DFT code, with a search for lower electronic states, 2 runs (64 to 67 atoms): 17 to 25 s each on 16 vCPUs (AMD EPYC).", "searches for saddles and their ends with a learned potential, and not DFT (67 atoms): 16 s on one shared H100.", "rev-vdW-DF2 force constants of an adsorbate by finite differences in our DFT code (67 atoms): 330 s on 16 vCPUs (Intel Xeon)."]}